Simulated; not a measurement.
{"formula": "Ba3Ge2N2", "space_group": "P2_1/m", "property": "surface energy and work function", "of": {"face": "(0 0 1)", "terminations": ["Ge, with Ba at 0.09 Å beneath it as cut", "Ba, with N at 1.39 Å beneath it as cut"]}, "method": {"name": "r²SCAN+rVV10 on a slab", "program": "dft", "known_error": "In our r²SCAN tests, work functions were 0.2 eV too low on average and up to 0.7 (37 faces of 16 crystals), and five elements' mean surface energies within 21% of measurement; compounds' are untested."}, "notes": ["The surface stress is rough: in our test on one face of a metal, it went from 0.8 to 1.9 N/m with the mesh and the thickness.", "The cut breaks 18.1 Ba–Ge (3.26 to 3.82 Å), 7.8 Ba–N (2.72 to 2.88 Å) and 2.6 Ge–N (1.88 Å) bonds per nm², for the two new faces together.", "The slab's two sides differ, so its energy and stress are their means, and any pair of numbers is in the order of the terminations.", "The slab is bare and stoichiometric. A learned potential (PET-OMat) chose its cut and starting positions, from which r²SCAN+rVV10 relaxed it, with its middle held. A reconstruction may have been missed, and no other thickness was tried."], "values": {"mean_surface_energy_J_per_m2": 1.03, "work_function_eV": [2.21, 1.52], "mean_tensile_surface_stress_averaged_over_directions_N_per_m": 0.6, "outer_atoms_move_out_from_slab_middle_A": [{"Ge": -0.01}, {"Ba": -0.27}]}, "structure": {"cell": {"a": 9.628, "b": 4.016, "c": 10.111, "beta": 113.67}, "sites": [["Ba", "2e", 0.0284, 0.25, 0.1738], ["Ba", "2e", 0.6158, 0.25, 0.8571], ["Ba", "2e", 0.8129, 0.25, 0.4414], ["Ge", "2e", 0.2469, 0.25, 0.8468], ["Ge", "2e", 0.4222, 0.25, 0.4453], ["N", "2e", 0.0702, 0.25, 0.6756], ["N", "2e", 0.1809, 0.25, -0.0016]], "relaxed_in": "r²SCAN+rVV10", "starting_structure": "a measured one from the Crystallography Open Database", "slab": {"atoms": 28, "thickness_A": 18.5, "surface_cell": {"a": 4.02, "b": 9.63, "gamma": 90.0}}}, "ground_state": {"method": "r²SCAN+rVV10", "program": "dft", "energy_above_hull_meV_per_atom": 0, "magnetic_order": "none"}, "notes_on_the_results": {"notes": ["Another cut of this face gives 0.91 J/m².", "Another cut of this face gives 1.1 J/m², as the mean of its two sides."]}, "run_times": {"this_property": ["The learned potential PET-OMat, first guess at the structure, which DFT may not use (14 atoms): 10 s on 4 vCPUs (AMD EPYC).", "The learned potential PET-OMat, screening and relaxations of candidate slabs, 3 runs (at most 112 atoms): from 84 s (1 face) to 6.7 min (16 faces) on 16 vCPUs (AMD EPYC), summing to 10 min.", "r²SCAN+rVV10 relaxation in a fixed cell, 5 runs (cell with vacuum): from 13 min (28 atoms, 36 k-points, 7 steps) to 36 min (56 atoms, 20 k-points, 6 steps) on 16 vCPUs, summing to 1.8 h.", "r²SCAN+rVV10 single point, 9 runs: from 42 s (14 atoms, 588 k-points) to 10 min (56 atoms, 42 k-points, cell with vacuum) on 16 vCPUs, summing to 29 min.", "Together these used 39 vCPU-hours.", "These runs were for 5 cuts of its faces together."]}}